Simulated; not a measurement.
{"formula": "Mg2HgTe3", "space_group": "Cc", "property": "Seebeck coefficient against doping and temperature", "of": {"carriers": "holes"}, "method": {"name": "Boltzmann equation at a constant relaxation time, on HSE06's bands with spin–orbit coupling, as our own script fitted them to its levels and r²SCAN's", "program": "The DFT code and BoltzTraP2 26.3.1", "known_error": "In our only tests with gaps over 1 eV in r²SCAN, on three oxides and TiCoSb, whose gaps reach 2.2 eV, it fell short of all 14 measured coefficients, typically by a third."}, "notes": ["BoltzTraP2 interpolated the bands from 293 k-points that symmetry leaves distinct, and misses further points near the edges by about 1 meV.", "Each mass is that of one parabolic band with as many holes and the same conductivity or Seebeck coefficient.", "The values without an axis are for grains of all orientations side by side. In so low a symmetry the axes are the conductivity's principal ones, which are found anew at each doping and temperature.", "While one sign of carrier conducts, the coefficient depends on how the relaxation time changes with energy, and not on its length. The second set of values has scattering in proportion to the density of states, which in doped crystals missed measurements by more, nearly always falling short, and sometimes had the wrong sign.", "The highest power factor is sought among the dopings of 10¹⁷ to 10²¹ per cm³ that give the coefficient the carriers' own sign, and leave the Fermi level within 0.5 eV of the gap.", "Doping only moves the Fermi level in the static crystal's bands, which is crude at 10²¹ per cm³. Phonon drag and polarons are left out, and whether the crystal can be so doped or so heated isn't calculated.", "The remaining notes are on the crystal's structure and ground state.", "The gap in r²SCAN+rVV10 is typically 20 to 30% too narrow, by our tests.", "With spin–orbit coupling a gap in r²SCAN+rVV10 is usually too narrow, so it needn't be nearer the real one than the gap without."], "caution": "Some of these results are doubtful; see the notes after them.", "values": {"net_doping_per_cm3": [1e+18, 1e+19, 1e+20, 1e+21], "seebeck_coefficient_microvolt_per_K": {"300 K": [506, 311, 138, 41], "600 K": [604, 407, 218, 74], "900 K": [660, 462, 268, 101]}, "seebeck_coefficient_with_scattering_by_density_of_states_microvolt_per_K": {"300 K": [433, 244, 94, 11], "600 K": [538, 342, 159, 28], "900 K": [594, 396, 205, 49]}, "seebeck_coefficient_by_axis_microvolt_per_K": {"best conducting": {"300 K": [496, 303, 136, 44], "600 K": [603, 406, 219, 79], "900 K": [662, 464, 271, 107]}, "second": {"300 K": [508, 313, 138, 44], "600 K": [606, 409, 219, 77], "900 K": [663, 465, 271, 102]}, "third": {"300 K": [516, 320, 139, 33], "600 K": [604, 407, 215, 63], "900 K": [655, 456, 262, 91]}}, "conductivity_over_relaxation_time_1e18_per_ohm_m_s": {"300 K": [0.039, 0.39, 3.8, 31], "600 K": [0.037, 0.36, 3.6, 29], "900 K": [0.033, 0.33, 3.3, 27]}, "conductivity_over_relaxation_time_by_axis_1e18_per_ohm_m_s": {"best conducting": {"300 K": [0.046, 0.45, 4.2, 36], "600 K": [0.041, 0.41, 4.0, 34], "900 K": [0.038, 0.38, 3.7, 32]}, "second": {"300 K": [0.037, 0.37, 3.7, 30], "600 K": [0.035, 0.35, 3.5, 29], "900 K": [0.033, 0.33, 3.2, 27]}, "third": {"300 K": [0.034, 0.34, 3.5, 27], "600 K": [0.033, 0.33, 3.3, 25], "900 K": [0.03, 0.3, 2.9, 23]}}, "undoped_seebeck_coefficient_microvolt_per_K": {"900 K": -611}, "undoped_seebeck_coefficient_with_scattering_by_density_of_states_microvolt_per_K": {"900 K": -992}, "undoped_seebeck_coefficient_by_axis_microvolt_per_K": {"best conducting": {"900 K": -621}, "second": {"900 K": -585}, "third": {"900 K": -627}}, "undoped_conductivity_over_relaxation_time_1e18_per_ohm_m_s": {"900 K": 6.1e-05}, "undoped_conductivity_over_relaxation_time_by_axis_1e18_per_ohm_m_s": {"best conducting": {"900 K": 6.8e-05}, "second": {"900 K": 5.9e-05}, "third": {"900 K": 5.7e-05}}, "undoped_carriers_of_each_sign_per_cm3": {"900 K": 370000000000000.0}, "fermi_level_below_the_valence_band_top_eV": {"300 K": [-0.08, -0.02, 0.07, 0.28], "600 K": [-0.23, -0.11, 0.03, 0.26], "900 K": [-0.4, -0.22, -0.03, 0.24]}, "conductivity_mass_in_electron_masses": {"300 K": [0.72, 0.72, 0.74, 0.91], "600 K": [0.77, 0.77, 0.79, 0.96], "900 K": [0.84, 0.84, 0.86, 1.0]}, "seebeck_mass_in_electron_masses": {"300 K": [1.1, 1.1, 1.2, 1.4], "600 K": [1.2, 1.2, 1.2, 1.3], "900 K": [1.2, 1.2, 1.2, 1.2]}, "highest_power_factor_over_relaxation_time_1e10_W_per_m_K2_s": {"300 K": 7.2, "600 K": 20, "900 K": 32}, "doping_at_that_power_factor_per_cm3": {"300 K": 1e+20, "600 K": 3e+20, "900 K": 4e+20}, "seebeck_coefficient_at_that_power_factor_microvolt_per_K": {"300 K": 128, "600 K": 134, "900 K": 154}, "gap_of_these_bands_eV": 1.8}, "structure": {"cell": {"a": 7.917, "b": 13.709, "c": 7.936, "beta": 109.59}, "sites": [["Mg", "4a", 0, 0.0827, 0], ["Mg", "4a", 0.0044, 0.2496, 0.5006], ["Hg", "4a", 0.0025, 0.4159, 0.9991], ["Te", "4a", 0.3739, 0.0854, 0.1207], ["Te", "4a", 0.3771, 0.253, 0.6286], ["Te", "4a", 0.3832, 0.4161, 0.128]], "relaxed_in": "r²SCAN+rVV10", "starting_structure": "a calculated one from the Alexandria database"}, "ground_state": {"method": "r²SCAN+rVV10", "program": "dft", "energy_above_hull_meV_per_atom": 12, "magnetic_order": "none"}, "notes_on_the_results": {"notes": ["The bands are r²SCAN's, corrected by a fit to HSE06's own levels at 36 k-points. Near the edges the fit misses a point that is left out of it by about 4 meV, on average.", "The bands have a gap of 1.80 eV, against a gap of 1.51 eV in r²SCAN with spin–orbit coupling.", "Within 0.3 eV of their top, the valence bands have maxima at Γ (one valley) and at Γ (one valley, 0.02 eV lower).", "The undoped values hang on the gap, and the coefficient above all on the assumption that electrons and holes have the same relaxation time. At 900 K they hold only for a perfect crystal, since a real one's defects can outnumber so few carriers. At 900 K the coefficient can be tens of μV/K off, since the sums count no state over 18 kT from the Fermi level. At 300 and 600 K the gap is too wide for the sums to give them."]}, "run_times": {"this_property": ["r²SCAN single point, 2 runs (12 atoms): 13 s (3×3×3 k-mesh) and 30 s (96 k-points) on 4 vCPUs (AMD EPYC).", "r²SCAN single point with band energies (12 atoms, 3×3×3 k-mesh, bands at 80 k-points): 18 s on 16 vCPUs (AMD EPYC).", "r²SCAN single point with band energies, 3 runs (12 atoms, 3×3×3 k-mesh): from 15 s (bands at 8 k-points) to 20 s (bands at 19 k-points) on 4 vCPUs (AMD EPYC), summing to 51 s.", "r²SCAN+SOC single point with band energies, 8 runs (12 atoms, 3×3×3 k-mesh): from 18 s (bands at 6 k-points) to 81 s (bands at 81 k-points) on 16 vCPUs (AMD EPYC), summing to 6.2 min.", "Gaussian-process model of a hybrid's correction to the bands, 3 runs: 2 to 3 s each on 4 vCPUs (AMD EPYC), summing to 8 s.", "HSE06+SOC single point with band energies, 3 runs (12 atoms, 12 k-points, light settings): from 1.9 min (bands at 9 k-points) to 2.7 min (bands at 12 k-points) on 32 vCPUs (AMD EPYC), summing to 7.0 min.", "BoltzTraP2, band interpolation and Boltzmann transport (12 atoms, 14 bands, 293 irreducible k-points): 15 s on 4 vCPUs (AMD EPYC).", "BoltzTraP2, band interpolation and search for valleys (12 atoms, 14 bands, 293 irreducible k-points): 10 s on 4 vCPUs (AMD EPYC).", "Together these used 5.6 vCPU-hours."]}}